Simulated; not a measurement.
{"material": "amorphous In₄₃Ga₃₇Al₁₃Zn₇ oxide", "nominal_atomic_percent": {"Al": 5.27, "Ga": 15.01, "In": 17.44, "O": 59.43, "Zn": 2.84}, "how_its_cells_were_made": "The learned potential PET-MAD-S 1.6 cooled 6 melts of about 101 atoms (starting temperature 3200 to 3700 K) at 70 to 210 K/ps, with its pressure corrected to DFT's, to 45% of their starting temperature, and then to 300 K in a few ps. VASP, in r²SCAN+rVV10 without spin, then relaxed each glass's atoms and volume at 0 K. Springs kept the hot anions from pairing. So fast a quench leaves more disorder than a real glass has, and the composition may really crystallise or unmix.", "cell": "Number 2 of 6. One cell's values scatter about the glass's.", "atoms_in_the_cell": {"Al": 6, "Ga": 15, "In": 17, "O": 60, "Zn": 3}, "structure": {"method": "A learned potential's quench, last relaxed in r²SCAN+rVV10 by our DFT code.", "cubic_cell_side_angstrom": 10.795, "positions_angstrom": {"Al": [[7.03, 10.46, 1.9], [7.36, 5.98, 1.69], [5.03, 3.06, 5.67], [2.49, 0.93, 2.73], [3.34, 7.83, 5.8], [6.34, 8.32, 4.28]], "Ga": [[8.79, 2.9, 5.88], [0.15, 2.23, 3.82], [10.11, 5.21, 8.21], [3.42, 3.4, 10.42], [2.62, 6.73, 0.24], [6.87, 10.18, 9.69], [9.19, 8.19, 2.75], [10.51, 7.15, 0.15], [1.82, 0.72, 10.59], [0.66, 2.62, 7.23], [8.43, 7.79, 8.52], [4.58, 6.49, 3.03], [6.23, 4.43, 9.95], [2.8, 4.11, 4.08], [10.54, 10.36, 1.6]], "In": [[6.36, 1.88, 7.82], [4.23, 9.42, 1.25], [5.82, 9.21, 7.12], [6.98, 5.59, 6.7], [3.55, 4.82, 7.94], [8.46, 10.64, 5.21], [1.64, 10.42, 5.71], [10.42, 8.2, 5.95], [8.54, 2.7, 2.25], [10.22, 10.13, 8.77], [0.39, 4.12, 0.78], [9.15, 2.24, 9.4], [4.94, 0.52, 4.28], [10.14, 5.14, 4.5], [5.49, 3.0, 2.25], [2.57, 8.79, 8.73], [1.4, 7.33, 3.12]], "O": [[6.15, 9.86, 0.49], [6.37, 6.93, 2.87], [3.67, 4.15, 5.72], [4.1, 4.74, 2.92], [9.53, 8.32, 9.86], [8.3, 4.59, 5.27], [9.69, 2.73, 0.51], [6.72, 8.43, 8.9], [0.16, 10.77, 10.68], [3.73, 9.19, 6.88], [1.1, 6.04, 1.36], [1.37, 7.75, 10.13], [9.53, 3.52, 7.71], [6.33, 10.05, 5.32], [1.93, 2.56, 0.29], [1.37, 4.28, 7.75], [3.0, 6.67, 7.09], [8.92, 6.8, 1.53], [1.78, 8.2, 5.04], [0.59, 0.8, 2.67], [10.41, 5.42, 10.03], [8.09, 8.74, 4.12], [0.92, 9.27, 7.48], [2.81, 0.04, 9.23], [7.0, 1.4, 1.9], [7.18, 2.99, 9.39], [1.94, 1.49, 6.51], [8.4, 0.26, 9.44], [10.46, 10.12, 5.06], [5.49, 5.52, 8.54], [6.6, 5.98, 0.11], [10.21, 7.15, 4.04], [5.69, 0.05, 8.47], [4.19, 1.36, 2.38], [6.51, 7.48, 6.02], [2.03, 2.56, 3.54], [8.73, 9.96, 1.9], [4.48, 7.64, 4.49], [2.94, 10.67, 4.13], [9.03, 1.74, 4.13], [6.23, 3.69, 6.74], [0.06, 1.39, 8.5], [10.72, 3.11, 5.49], [3.01, 5.19, 10.11], [1.56, 5.45, 4.34], [8.9, 9.04, 7.21], [8.08, 1.39, 6.64], [5.73, 9.66, 2.93], [3.97, 8.07, 10.26], [10.52, 6.2, 6.63], [3.93, 2.89, 8.71], [5.78, 2.5, 4.23], [7.26, 4.3, 2.16], [3.33, 7.46, 1.96], [8.35, 6.02, 8.21], [0.12, 8.55, 1.9], [5.07, 3.56, 0.32], [10.36, 3.81, 2.83], [2.52, 10.56, 1.28], [4.75, 1.45, 6.37]], "Zn": [[3.39, 1.2, 7.79], [1.55, 5.64, 6.31], [5.54, 7.1, 9.76]]}}, "density": {"method": "The volume that VASP's r²SCAN+rVV10 gave after the learned potential's quench.", "known_error": "It was 4% from the measured density (root mean square) in 45 oxide glasses and dense films.", "g_per_cm3": 5.7}, "thermal_conductivity": {"method": "Calculated by the harmonic theory of Allen and Feldman, in r²SCAN+rVV10 without spin, by our plane-wave PAW DFT code. That relaxed the cell's atoms again at its volume, to 0.003 eV/Å, and found its force constants by perturbation theory, at 500 eV and Γ. They were interpolated to 4×4×4 wavevectors, with the long-ranged forces of the Born charges. A mode's diffusivity sums its couplings to the others by the heat flux, and we gave that sum's delta function a Gaussian's standard deviation of 1.1 meV, which is four spacings of the lower half of the modes. The modes have Bose–Einstein statistics, and the structure is frozen at every temperature. Anharmonicity, the long free paths of sound waves, any electrons' heat and a film's interfaces are left out.", "known_error": "It usually reads low, and it failed its check on films. For about 55 bulk oxide glasses at room temperature, it gave a median 0.8 of the measured value, and 0.65 to 1.1 for eight in ten. About a quarter of those were measured as diffusivities, which we multiplied by our own heat capacities. For 19 oxide and nitride films the median was 0.8 too, but that range was 0.5 to 1.6, and it predicted the changes between one laboratory's films no better than assuming none. In–Zn and In–Ga–Zn oxides read 0.45 to 0.75, and no oxide of Hf or Zr could be checked. Other temperatures are nearly unchecked, and the cold values can be much lower still, as Si₃N₄'s was at 100 K.", "at_300_k_w_per_m_k": 0.756, "along_x_y_and_z_at_300_k_w_per_m_k": [0.798, 0.771, 0.698], "by_temperature_w_per_m_k": {"100 K": 0.423, "150 K": 0.557, "200 K": 0.648, "250 K": 0.711, "300 K": 0.756, "400 K": 0.811, "500 K": 0.841, "600 K": 0.859}}, "dielectric_response": {"method": "Perturbation theory in r²SCAN+rVV10 by our DFT code, on a shifted 2×2×2 mesh, with the ions' part from the harmonic modes at Γ. One soft mode can dominate that part in a cell.", "known_error": "These weren't themselves checked against measurements. In 356 oxide cells both constants were a median 2% above those of a method in VASP, whose static constant erred by about 25% against measured oxides. That one was 1.6 to 1.8 times too high for five of nine films with much La or Zr, and only 0.4 to 0.6 of the four highest measured constants, those of Nb₂O₅, SrTa₂O₆, LaLuO₃ and a bismuth borate.", "electronic_dielectric_constant": 3.83, "static_dielectric_constant": 12.2, "mean_born_charges_e": {"Al": 2.78, "Ga": 2.9, "In": 3.25, "O": -2.03, "Zn": 2.07}}, "notes_on_the_results": {"remarks": ["1 of the 6 melts showed Bragg peaks at first, and ended amorphous only when cooled again, faster."]}, "run_times": ["r²SCAN+rVV10 relaxation, perturbation theory with a field and Allen–Feldman sums in our DFT code (101 atoms): 583 s on 16 vCPUs (AMD EPYC)."]}